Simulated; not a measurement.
{"formula": "C16H26Cl4N2O8Pt", "space_group": "P-1", "property": "electric field gradients and quadrupole couplings", "method": {"name": "r²SCAN+rVV10", "program": "dft", "known_error": "In our tests on 74 crystals, 83 quadrupole couplings of various elements lay typically 10% from the measured ones, and within 25% four times in five, though small ones can be far off."}, "notes": ["The gradients are for atoms at rest. Vzz is the tensor's principal value of largest size. A coupling is the size of eQVzz/h, for the isotope's tabulated quadrupole moment Q (Stone, IAEA, INDC(NDS)-0833, 2021). A site's number counts its element's sites in the structure's order.", "Spin–orbit coupling is left out, which can move the gradients at and beside Pt. In our tests it moved some heavy elements' by next to nothing, and Bi's in Bi₂Se₃ by over half.", "Our tests had no ²H, and no ¹⁴N in a molecule. Where water or a CH₃, NH₃ or NH₄ group turns, a measured coupling is an average, and can be far smaller.", "The remaining notes are on the crystal's structure and ground state.", "In a crystal of molecules, the gap in r²SCAN+rVV10 was typically 35 to 45% narrower than by G₀W₀ in our tests.", "With spin–orbit coupling a gap in r²SCAN+rVV10 is usually too narrow, so it needn't be nearer the real one than the gap without."], "values": {"sites": {"N": {"Vzz_1e21_V_per_m2": -1.99, "asymmetry": 0.36, "isotope": "14N", "quadrupole_coupling_size_MHz": 0.984, "highest_NQR_line_MHz": 0.828}, "H1": {"Vzz_1e21_V_per_m2": 4.07, "asymmetry": 0.11, "isotope": "2H", "quadrupole_coupling_size_MHz": 0.282, "highest_NQR_line_MHz": 0.219}, "H2": {"Vzz_1e21_V_per_m2": 3.18, "asymmetry": 0.12, "isotope": "2H", "quadrupole_coupling_size_MHz": 0.22, "highest_NQR_line_MHz": 0.171}, "H3": {"Vzz_1e21_V_per_m2": 2.72, "asymmetry": 0.1, "isotope": "2H", "quadrupole_coupling_size_MHz": 0.188, "highest_NQR_line_MHz": 0.146}, "H4": {"Vzz_1e21_V_per_m2": 2.85, "asymmetry": 0.09, "isotope": "2H", "quadrupole_coupling_size_MHz": 0.197, "highest_NQR_line_MHz": 0.152}, "H5": {"Vzz_1e21_V_per_m2": 3.56, "asymmetry": 0.15, "isotope": "2H", "quadrupole_coupling_size_MHz": 0.246, "highest_NQR_line_MHz": 0.194}, "H6": {"Vzz_1e21_V_per_m2": 2.66, "asymmetry": 0.08, "isotope": "2H", "quadrupole_coupling_size_MHz": 0.184, "highest_NQR_line_MHz": 0.142}, "H7": {"Vzz_1e21_V_per_m2": 2.53, "asymmetry": 0.09, "isotope": "2H", "quadrupole_coupling_size_MHz": 0.175, "highest_NQR_line_MHz": 0.136}, "H8": {"Vzz_1e21_V_per_m2": 2.67, "asymmetry": 0.07, "isotope": "2H", "quadrupole_coupling_size_MHz": 0.184, "highest_NQR_line_MHz": 0.141}, "H9": {"Vzz_1e21_V_per_m2": 2.59, "asymmetry": 0.1, "isotope": "2H", "quadrupole_coupling_size_MHz": 0.179, "highest_NQR_line_MHz": 0.139}, "H10": {"Vzz_1e21_V_per_m2": 2.87, "asymmetry": 0.08, "isotope": "2H", "quadrupole_coupling_size_MHz": 0.198, "highest_NQR_line_MHz": 0.152}, "H11": {"Vzz_1e21_V_per_m2": 2.69, "asymmetry": 0.03, "isotope": "2H", "quadrupole_coupling_size_MHz": 0.186, "highest_NQR_line_MHz": 0.141}, "H12": {"Vzz_1e21_V_per_m2": 2.59, "asymmetry": 0.09, "isotope": "2H", "quadrupole_coupling_size_MHz": 0.179, "highest_NQR_line_MHz": 0.138}, "H13": {"Vzz_1e21_V_per_m2": 2.69, "asymmetry": 0.07, "isotope": "2H", "quadrupole_coupling_size_MHz": 0.186, "highest_NQR_line_MHz": 0.143}, "Pt": {"Vzz_1e21_V_per_m2": null}, "C1": {"Vzz_1e21_V_per_m2": 4.41, "asymmetry": 0.1}, "C2": {"Vzz_1e21_V_per_m2": 3.62, "asymmetry": 0.48}, "C3": {"Vzz_1e21_V_per_m2": -2.88, "asymmetry": 0.05}, "C4": {"Vzz_1e21_V_per_m2": 1.94, "asymmetry": 0.29}, "C5": {"Vzz_1e21_V_per_m2": -4.58, "asymmetry": 0.06}, "C6": {"Vzz_1e21_V_per_m2": 3.77, "asymmetry": 0.38}, "C7": {"Vzz_1e21_V_per_m2": 4.08, "asymmetry": 0.43}, "C8": {"Vzz_1e21_V_per_m2": 3.06, "asymmetry": 0.61}, "O1": {"Vzz_1e21_V_per_m2": -13.6, "asymmetry": 0.5, "isotope": "17O", "quadrupole_coupling_size_MHz": 8.45, "highest_NQR_line_MHz": 2.42}, "O2": {"Vzz_1e21_V_per_m2": -14.6, "asymmetry": 0.8, "isotope": "17O", "quadrupole_coupling_size_MHz": 9.06, "highest_NQR_line_MHz": 2.48}, "O3": {"Vzz_1e21_V_per_m2": 15.0, "asymmetry": 0.59, "isotope": "17O", "quadrupole_coupling_size_MHz": 9.26, "highest_NQR_line_MHz": 2.62}, "O4": {"Vzz_1e21_V_per_m2": 14.4, "asymmetry": 0.05, "isotope": "17O", "quadrupole_coupling_size_MHz": 8.93, "highest_NQR_line_MHz": 2.68}, "Cl1": {"Vzz_1e21_V_per_m2": 20.3, "asymmetry": 0.12, "Vzz_axis": "towards a neighbouring Pt", "isotope": "35Cl", "quadrupole_coupling_size_MHz": 40.1, "highest_NQR_line_MHz": 20.1}, "Cl2": {"Vzz_1e21_V_per_m2": 20.1, "asymmetry": 0.15, "Vzz_axis": "towards a neighbouring Pt", "isotope": "35Cl", "quadrupole_coupling_size_MHz": 39.7, "highest_NQR_line_MHz": 19.9}}}, "structure": {"cell": {"a": 6.373, "b": 6.986, "c": 12.927, "alpha": 89.33, "beta": 88.08, "gamma": 70.91}, "sites": [["N", "2i", 0.4338, 0.3486, 0.1133], ["H", "2i", 0.0259, 1.0015, 0.6962], ["H", "2i", 0.0932, 0.3854, 0.4307], ["H", "2i", 0.1267, 0.3693, 0.1854], ["H", "2i", 0.1131, 0.4512, 0.0548], ["H", "2i", 0.1104, 0.8752, 0.5963], ["H", "2i", 0.162, 0.6079, 0.1531], ["H", "2i", 0.2768, 0.6221, 0.9533], ["H", "2i", 0.2772, 0.7729, 0.8004], ["H", "2i", 0.3188, 0.1816, 0.6638], ["H", "2i", 0.3831, 0.8999, 0.4764], ["H", "2i", 0.4571, 0.2143, 0.0739], ["H", "2i", 0.4694, 0.3928, 0.9014], ["H", "2i", 0.4898, 0.1617, 0.2444], ["Pt", "1a", 0, 0, 0], ["C", "2i", 0.1898, 0.4534, 0.1281], ["C", "2i", 0.2785, 0.6413, 0.442], ["C", "2i", 0.3235, 0.4764, 0.3685], ["C", "2i", 0.4098, 0.7707, 0.4261], ["C", "2i", 0.4298, 0.2688, 0.6496], ["C", "2i", 0.4516, 0.5277, 0.9469], ["C", "2i", 0.4553, 0.7149, 0.7839], ["C", "2i", 0.4853, 0.4507, 0.2931], ["O", "2i", 0.136, 0.6605, 0.5136], ["O", "2i", 0.1316, 0.9823, 0.6385], ["O", "2i", 0.208, 0.3482, 0.3745], ["O", "2i", 0.3899, 0.425, 0.7147], ["Cl", "2i", 0.1846, 0.9695, 0.1537], ["Cl", "2i", 0.2553, 0.1275, 0.9207]], "relaxed_in": "r²SCAN+rVV10", "starting_structure": "a measured one from the Crystallography Open Database"}, "ground_state": {"method": "r²SCAN+rVV10", "program": "dft", "energy_above_hull_meV_per_atom": 223, "magnetic_order": "none"}, "notes_on_the_results": {"notes": ["In 10²¹ V/m², Vzz comes out as −8.28 (asymmetry 0.51) at Pt. That isn't given as a value, since it's what is left of large parts that cancel, on which our codes have disagreed.", "By Löwdin's projections, Cl1's p orbital along the axis of Vzz holds 1.61 electrons, and the two across it 1.94 each on average; Cl2's p orbital along the axis of Vzz holds 1.61 electrons, and the two across it 1.95 each on average. These counts move charge from anions to cations, so they compare only between sites with like neighbours, and to about 0.03 electron. In our tests such counts followed large changes of a gradient, but not always those of about 10%."]}, "run_times": {"this_property": ["r²SCAN+rVV10 single point with electric field gradients (57 atoms, 90 k-points): 30 s on 16 vCPUs (AMD EPYC).", "r²SCAN+rVV10 single point (57 atoms, 90 k-points): 37 s on 16 vCPUs (AMD EPYC).", "Together these used 18 vCPU-minutes."]}}